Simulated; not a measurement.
{"formula": "V2Rh3In", "space_group": "P4/mmm", "property": "magnetocrystalline anisotropy and orbital moments", "method": {"name": "r²SCAN with spin–orbit coupling, in the projected form, by second variation, summed by tetrahedra", "program": "dft", "known_error": "On 20 ferromagnetic metals in our tests, given their measured structures and orders, it had the measured easy direction for 16 and the anisotropy constant within a factor of two for 10, but another order can reverse its sign. r²SCAN has no unique form for spins that can tilt. On 60 random magnets with small cells, in the DFT code but with smearing, older PAW data and coarser k-meshes, the spin–orbit part in its multicollinear form, which we trust less, differed from the projected form's by a median of 21%, and had the other sign for 6. In the projected form, second variation came within 10% of self-consistent runs for 56 of the 58 of those that had both."}, "notes": ["The anisotropy is for 0 K, and includes the dipolar energy. We haven't tested the orbital moments against measurements.", "An element's sites are numbered as they come in the structure.", "The remaining notes are on the crystal's structure and ground state.", "r²SCAN can give a metal moments that are too large, or that the real one lacks, and can choose the wrong order."], "caution": "The crystal's structure or ground state is in some doubt; see the notes after the results.", "values": {"anisotropy_constant_MJ_per_m3": 0.5, "anisotropy_energy_meV_per_magnetic_atom": 0.14, "easy_axis": "c", "direction_is_clear_of_the_k_point_error": true, "orbital_moments_μB": {"spins along c": {"V": 0.007, "Rh2": 0.006}, "spins along a": {"V": 0.002, "Rh2": 0.013}}}, "structure": {"cell": {"a": 2.858, "c": 10.728}, "sites": [["V", "2g", 0, 0, 0.1619], ["Rh", "1c", 0.5, 0.5, 0], ["Rh", "2h", 0.5, 0.5, 0.3121], ["In", "1b", 0, 0, 0.5]], "relaxed_in": "r²SCAN", "starting_structure": "a calculated one from the Alexandria database"}, "ground_state": {"method": "r²SCAN", "program": "dft", "energy_above_hull_meV_per_atom": 38, "magnetic_order": "antiferromagnetic", "kind_of_order_is_decided_in_this_method": false}, "notes_on_the_results": {"notes": ["In the calculated order, spins are parallel out to 2.86 Å, and opposed in all of the V–V pairs at 3.47 Å and in none at 4.04 Å. The real crystal's pattern can be another.", "Spin–orbit coupling is added to the collinear state by second variation. In r²SCAN the spin moments within atomic spheres are V ±1.08, Rh2 ±0.07 μB.", "The easy axis is c. Spins at right angles to it, along a, cost 0.136 meV per magnetic atom more, so K = 0.50 MJ/m³, to within about 0.03 from the k-points and how they are summed.", "In meV per magnetic atom, the energy along a less that along c is made of +0.156 from spin–orbit coupling in second variation with smearing, +0.003 from removing the smearing and −0.023 from the dipolar fields between the atoms (without a sample's shape). Half the change in each element's spin–orbit energy is V −0.033, Rh +0.193, In −0.011. That splits what two elements cause together equally between them, and would add up to the first part if second order were exact.", "Orbital moments are means over a site's atoms, projected on orthogonalised (Löwdin) atomic orbitals, in second variation, and positive where parallel to the atom's spin.", "The dipolar part is summed over the spin density of the run without spin–orbit coupling. It leaves out each atom's field on itself, taking an atom to be all the points that lie nearest to it.", "In its projected form, r²SCAN sees the spin density only along the direction that is being tested, so a tilt of the spins away from that direction has no exchange field.", "The finest k-mesh has 13,122 points. The directions' energies are summed on it by tetrahedra, which have no smearing but converge more slowly with the k-mesh. The density, the spin and orbital moments and the elements' shares have a Gaussian smearing of 0.1 eV. The PAW data and the cutoff, of 495 eV, are the defaults of the DFT code.", "The remaining notes are on the crystal's structure and ground state.", "The magnetic order is undecided, since the lowest states are too close to rank with confidence."]}, "run_times": {"this_property": ["r²SCAN single point (6 atoms, 486 k-points, spin-polarised): 14 s on 4 vCPUs (Intel Xeon).", "NumPy and SciPy, dipolar sum over the spin density: 2 s on 4 vCPUs (Intel Xeon).", "r²SCAN single point with force-theorem magnetic anisotropy, continued from the converged state, 2 runs (6 atoms, 486 k-points, spin-polarised): 2.2 min (3,888-point k-mesh for the non-self-consistent bands) and 5.3 min (13,122-point k-mesh for the non-self-consistent bands) on 4 vCPUs (Intel Xeon).", "Together these used 31 vCPU-minutes."]}}